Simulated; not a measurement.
{"formula": "K3Ca2UTe6", "space_group": "C2/m", "property": "magnetic ordering temperature, exchange couplings and magnons", "method": {"name": "r²SCAN+rVV10 fit to collinear orders' energies, with a classical Monte Carlo", "program": "The DFT code and UppASD 6.0.2", "known_error": "Our tests had too few crystals with such spins to give its error."}, "notes": ["These values belong to the calculated collinear order, which may well not be the real one, and another order would have others.", "The couplings are from the energies of collinear orders, with the relaxed crystal held. 10 runs were made, in cells of up to 24 atoms. The k-meshes have 12 to 18 points.", "The Curie–Weiss temperature is much rougher than an ordering temperature, and can have the wrong sign where couplings compete.", "With the same couplings, quantum spins S would have mean-field and Curie–Weiss temperatures (S + 1)/S times as large as these classical ones.", "The remaining notes are on the crystal's structure and ground state.", "A partly filled 5f shell has several states in r²SCAN, and a calculation can end in one that is up to 0.1 eV per atom above the lowest, with another gap and another ranking of the magnetic orders.", "The ground state's moments on uranium are the spins alone, without the orbital moments that spin–orbit coupling brings. The real moments on uranium, and their order, may be quite different, or they may vanish.", "With moments on an open 5f shell, the gap in r²SCAN+rVV10 was typically one to two thirds of HSE06's in our tests, both without spin–orbit coupling, which may narrow them.", "With spin–orbit coupling a gap in r²SCAN+rVV10 is usually too narrow, so it needn't be nearer the real one than the gap without.", "r²SCAN+rVV10 can choose the wrong magnetic order, or give one to a crystal that really has none."], "caution": "Some of these results are doubtful; see the notes after them.", "structure": {"cell": {"a": 7.841, "b": 13.574, "c": 8.473, "beta": 107.95}, "sites": [["K", "2a", 0, 0, 0], ["K", "4g", 0, 0.3279, 0], ["Ca", "4h", 0, 0.1659, 0.5], ["U", "2d", 0, 0.5, 0.5], ["Te", "4i", 0.2556, 0, 0.7133], ["Te", "8j", 0.2289, 0.3414, 0.7116]], "relaxed_in": "r²SCAN+rVV10", "starting_structure": "a calculated one from the Alexandria database"}, "values": {"neel_temperature_K": null}, "ground_state": {"method": "r²SCAN+rVV10", "program": "dft", "energy_above_hull_meV_per_atom": 0, "magnetic_order": "antiferromagnetic"}, "notes_on_the_results": {"notes": ["The fit is too poor for any of the figures below to be given as a value. Such a misfit comes from couplings of more than two spins, from orbitals that are filled differently in different orders, or from longer couplings than could be fitted.", "They are fitted to E = −Σ J e·e over pairs of unit vectors, so a positive J favours parallel spins. There are 3 couplings, out to 8.5 Å, which take in those of longer bonds. Of the couplings, 1 is too small to tell from none, and taken as none. The fit misses the energies by 1.2 meV per spin, where those energies span 11 meV per spin. The spins are U 1.0 μB, as their shares of the net moment when all are parallel. Spin–orbit coupling is left out, and the functional describes the f moments of U badly, so what follows may be far from the truth.", "The chief couplings in meV, each with the first atom's number of such neighbours and how their spins lie: U–U −2.25 (2 at 7.84 Å, parallel), −2.24 (4 at 7.84 Å, opposed).", "All of one atom's couplings add up to: U +4.47 meV. In such a sum each counts as positive where it favours this order. In the model, parallel spins lie 9.0 meV per spin above this order, with the structure held.", "Cooled in UppASD, the model ends in a spiral or canted state, 1.1 meV per spin below this order. That gain is 33.6% of the cooled state's energy. In that state the U–U pairs at 7.84 Å that are parallel in this order have a mean cosine of −0.50, and the U–U pairs at 7.84 Å that are opposed in this order have a mean cosine of −0.50. The gain is under twice what the fit misses its own energies by, so it doesn't show which state is really lower.", "In a classical Monte Carlo (UppASD) the cooled state orders at 8.0 K, against 26 K in mean field. That state isn't the collinear order that was calculated. In one direction its order has next to no stiffness, since its layers or chains are hardly coupled or since couplings cancel, and a lone layer or chain of such spins never quite orders. So the Monte Carlo's figure is only an estimate: the temperature at which the order spreads across the finite sample that was simulated, or across one of its layers. Whether and where the real crystal orders would depend on its anisotropy and on quantum fluctuations, which are left out. The Curie–Weiss temperature is −52 K for these classical spins.", "The remaining notes are on the crystal's structure and ground state.", "The ground state's band edges weren't searched for again with spin–orbit coupling, so its gap with that may be too wide."]}, "run_times": {"this_property": ["r²SCAN+rVV10 single point, 10 runs (24 atoms, spin-polarised): from 13 s (12 k-points) to 29 s (18 k-points) on 16 vCPUs, summing to 3.3 min.", "UppASD, classical Heisenberg Monte Carlo temperature scan with the model's ground state (2 spins and 6 couplings per cell, supercells of some thousands of spins): 48 s on 16 vCPUs (AMD EPYC).", "Together these used 66 vCPU-minutes."]}}